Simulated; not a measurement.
{"formula": "CsNdO2", "space_group": "P6_3/mmc", "property": "large polarons", "method": {"name": "r²SCAN, by Fröhlich's model and Feynman's solution of it, from the band masses, the Born charges and the vibrations at Γ", "program": "our DFT code", "known_error": "In our tests on six simple semiconductors and halides, the electrons' coupling lay within 20% of the value that follows from measurements in five (listed by Devreese, arXiv:cond-mat/0004497) and was half of it in CuCl (whose measured phonon we took from memory), and holes, edges of d or f bands and compounds of Pb, Bi or Po weren't tested; none of those tests used our PAW files with 4f in the core."}, "notes": ["With 4f held in the core, the band edges are those of the other electrons, and the real crystal may have a 4f level between them.", "Masses are in electron masses, at the polar phonons' energy from each band edge, and α is the Fröhlich coupling. The model leaves out short-range forces, which can trap a carrier whatever its α.", "The remaining notes are on the crystal's structure and ground state.", "Nd is calculated as trivalent, with its 4f electrons held in the core, so their moment and levels are left out. Its PAW file is pslibrary's, regenerated with an added f projector that was set by agreement with VASP.", "The gap in r²SCAN is usually too narrow, but the 4f levels that are left out, above all Pr's and Tb's, can really lie inside a wide gap, and make the real one narrower still."], "caution": "The crystal's structure or ground state is in some doubt; see the notes after the results.", "values": {"electron_frohlich_coupling": 2.44, "electron_polaron_binding_meV": 134, "electron_polaron_mass_m_e": 0.89, "hole_frohlich_coupling": null, "hole_polaron_binding_meV": null, "hole_polaron_mass_m_e": null, "mean_longitudinal_polar_phonon_meV": 53}, "structure": {"cell": {"a": 3.684, "c": 13.791}, "sites": [["Cs", "2c", "1/3", "2/3", 0.25], ["Nd", "2a", 0, 0, 0], ["O", "4f", "1/3", "2/3", 0.5855]], "relaxed_in": "r²SCAN", "starting_structure": "a measured one from the Crystallography Open Database"}, "ground_state": {"method": "r²SCAN", "program": "our DFT code", "energy_above_hull_meV_per_atom": 0, "magnetic_order_without_4f_moments": "none"}, "notes_on_the_results": {"notes": ["ε∞ is 3.90 and ε₀ is 18.7, and 1/ε∞ − 1/ε₀, as a mean over directions, is 0.203. The longitudinal polar modes that screen most lie at about 56 meV.", "Electrons, at M: the conductivity mass is 0.52, and α uses ⟨√m⟩² = 0.56. Summed over the polar modes, α is 2.44, and with a mean phonon of 53 meV the length √(ħ/2mω) is 11.4 Å. The polaron is bound by 134 meV, and its mass is 0.89. By direction and band, the masses run from about 0.30 to 0.97 or more, so one mass stands for them only roughly.", "Holes, at Γ: the conductivity mass is 2.2, and α uses ⟨√m⟩² = 2.2. Summed over the polar modes, α is 4.85, and with a mean phonon of 53 meV the length √(ħ/2mω) is 5.7 Å. The polaron is bound by 278 meV, and its mass is 18. With the band's anisotropy, the coupling is taken to add to the polaron's mass as α = 6.21 would in a round band. By direction and band, the masses run from about 0.72 to 2.8 or more, so one mass stands for them only roughly. The polaron's mass is unsure, since at so strong a coupling it rises steeply with any error in α, and the carrier may trap itself. None of these numbers for the holes counts as a value, since in r²SCAN another valley at M, or a flat stretch of the band, lies within 0.05 eV of their edge, and the model leaves that out.", "The remaining notes are on the crystal's structure and ground state.", "Only estimates put some other structures of this formula higher, so one may still be lower. They rest partly on a stored DFT result in VASP's r²SCAN, shifted by a fit to the scale of our DFT code's r²SCAN, and partly on a structure that a learned potential relaxed, and DFT didn't."]}, "run_times": {"this_property": ["Our DFT code, r²SCAN DFPT Γ-point phonons, permittivity and Born charges with their ground state (8 atoms, 72 k-points, 72-point k-mesh for the field's response in a reduced basis, 200-point k-mesh for the sum of the electric susceptibility): 2.3 min on 4 vCPUs (AMD EPYC).", "Our DFT code, r²SCAN single point with band energies, 5 runs (8 atoms, 72 k-points): from 7 s (bands at 49 k-points) to 9 s (bands at 40 k-points) on 4 vCPUs (AMD EPYC), summing to 41 s.", "Together these used 12 vCPU-minutes."]}}